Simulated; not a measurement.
{"formula": "InSn2Se3", "space_group": "I4/mmm", "property": "orbital make-up of the electronic states", "method": {"name": "r²SCAN+rVV10, with Löwdin's projections of the states", "program": "our DFT code", "known_error": "In our tests on 61 crystals, our DFT code and VASP agreed within 0.05 eV on a centre and 1 point on a share nine times in ten, but another choice of orbitals often changes a share by 10 to 60% of itself, and typically moves a centre by 0.1 eV, or by 0.3 for an early metal's d and 0.7 for a metal's p."}, "notes": ["Our DFT code projects the states on free atoms' orbitals, made orthogonal by Löwdin's method, and our own script averages over energy, so counts and shares are approximate.", "A shell's centre is the mean energy of the middle 80% of its filled states, over all its element's atoms, and its marks are the means around their 10% and 90% points. Its count includes its share of the bonds, so a formally empty shell has one too.", "Energies are from the Fermi level, and states are counted down to −17 eV. A shell may have gaps between its marks, so its centre is a mean and needn't be a level. Weight in a distant band can pull a mark far out, and the centre too.", "Densities of states are of both spins, and are converged to about 5%, except beside narrow peaks and in dips. Those at the Fermi level are averaged over about 0.1 eV, so beside a steep edge they take in its tail.", "The rest of the states lies in shells that aren't named, such as most elements' outer s, or in no orbital, as between the atoms.", "These states are calculated without spin–orbit coupling, which would split In 5p, Se 4p and Sn 5p."], "structure": {"cell": {"a": 4.191, "c": 17.885}, "sites": [["In", "2a", 0, 0, 0], ["Sn", "4e", 0, 0, 0.3333], ["Se", "2b", 0, 0, 0.5], ["Se", "4e", 0, 0, 0.165]], "relaxed_in": "r²SCAN+rVV10", "starting_structure": "a calculated one from the Alexandria database"}, "values": {"filled_shells": {"In 5s": {"electrons_per_atom": 1.4, "centre_eV": -4.51, "lower_mark_eV": -8.1, "upper_mark_eV": -0.4}, "In 5p": {"electrons_per_atom": 1.4, "centre_eV": null, "lower_mark_eV": null, "upper_mark_eV": -1.6}, "Sn 5s": {"electrons_per_atom": 1.9, "centre_eV": -6.27, "lower_mark_eV": -9.2, "upper_mark_eV": -1.1}, "Sn 5p": {"electrons_per_atom": 1.8, "centre_eV": null, "lower_mark_eV": null, "upper_mark_eV": -1.3}, "Se 4p": {"electrons_per_atom": 4.5, "centre_eV": -3.61, "lower_mark_eV": -6.8, "upper_mark_eV": -1.5}}, "states_at_the_fermi_level_per_eV_per_atom": 0.23, "mean_states_per_eV_per_atom_in_ranges_from_the_fermi_level": {"−1.5 to 0 eV": 0.34, "−0.3 to 0 eV": 0.22, "0 to 0.3 eV": 0.21, "0 to 1.5 eV": 0.28}, "shares_at_the_fermi_level_percent": {"Se 4p": 36, "In 5s": 33, "Sn 5p": 12, "In 5p": 9, "Sn 5s": 4, "the rest": 6}, "states_at_the_fermi_level_per_eV_per_atom_of_its_element": {"In 5s": 0.45, "In 5p": 0.13, "Sn 5s": 0.027, "Sn 5p": 0.083, "Se 4p": 0.16}}, "ground_state": {"method": "r²SCAN+rVV10", "program": "our DFT code", "energy_above_hull_meV_per_atom": 72, "magnetic_order": "none"}, "notes_on_the_results": {"notes": ["Part of In 5p lies far down, among the s bands, which pull its lower mark down to −13.9 eV, and can pull its centre too, which comes out at −5.89 eV, so neither is given as a value.", "Part of Sn 5p lies far down, among the s bands, which pull its lower mark down to −13.0 eV, and can pull its centre too, which comes out at −4.66 eV, so neither is given as a value.", "Within 1.5 eV of the Fermi level the density of states, per eV and atom and averaged over about 0.1 eV, is highest (0.54) at the upper end of that range. Within 1.5 eV of the Fermi level it is lowest (0.092) at +0.75 eV."]}, "run_times": {"this_property": ["Our DFT code, r²SCAN+rVV10 single point with density of states (6 atoms, 9×9×9 k-mesh, 16×16×16 k-mesh for the density of states): 21 s on 16 vCPUs (Intel Xeon)."]}}